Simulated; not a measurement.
{"formula": "Y5Mg16Cu5", "space_group": "Cmcm", "property": "electric field gradients and quadrupole couplings", "method": {"name": "r²SCAN", "program": "dft", "known_error": "In our tests on 74 crystals, 83 quadrupole couplings of various elements lay typically 10% from the measured ones, and within 25% four times in five, though small ones can be far off."}, "caution": "Some of these results are doubtful; see the notes after them.", "structure": {"cell": {"a": 4.093, "b": 19.162, "c": 28.978}, "sites": [["Y", "4c", 0, 0.1273, 0.25], ["Y", "8f", 0, 0.0876, 0.1231], ["Y", "8f", 0, 0.1038, 0.6567], ["Mg", "4c", 0, 0.3784, 0.25], ["Mg", "4c", 0, 0.7655, 0.25], ["Mg", "8f", 0, 0.0465, 0.5463], ["Mg", "8f", 0, 0.1914, 0.0112], ["Mg", "8f", 0, 0.2559, 0.1682], ["Mg", "8f", 0, 0.2783, 0.5907], ["Mg", "8f", 0, 0.3386, 0.0702], ["Mg", "8f", 0, 0.4255, 0.5323], ["Mg", "8f", 0, 0.4822, 0.6961], ["Cu", "4c", 0, 0.9717, 0.25], ["Cu", "8f", 0, 0.3351, 0.6794], ["Cu", "8f", 0, 0.4754, 0.1044]], "relaxed_in": "r²SCAN", "starting_structure": "a calculated one from the Materials Project"}, "values": {"sites": null}, "ground_state": {"method": "r²SCAN", "program": "dft", "energy_above_hull_meV_per_atom": 0, "magnetic_order": "none"}, "notes_on_the_results": {"notes": ["The gradients are for atoms at rest. Vzz is the tensor's principal value of largest size, in 10²¹ V/m², and η its asymmetry. C_Q is the size of eQVzz/h, for ⁶³Cu, which has spin 3/2 and Q = −220 mb (Stone, IAEA, INDC(NDS)-0833, 2021). A site's number counts its element's sites in the structure's order. None is given as a value, since a gradient at Cu didn't settle.", "At Cu1, Vzz = −1.36 along c and η = 0.28, so ⁶³Cu has C_Q = 7.21 MHz and its NQR line at 3.65 MHz. A coarser mesh of k-points changes it by 20%.", "At Cu2, Vzz = −0.95 towards a neighbouring Mg and η = 0.51, so ⁶³Cu has C_Q = 5.04 MHz and its NQR line at 2.63 MHz. A coarser mesh of k-points changes it by 9%.", "The gradient at Cu3 didn't settle, since its Vzz of about −0.75 changes by 0.22 on a coarser mesh of k-points.", "By Löwdin's projections, Cu1's d orbitals hold 9.80 electrons, and dxy + dx²−y² − (dxz + dyz)/2 − dz² is +0.01, with z along the axis of Vzz; Cu2's d orbitals hold 9.77 electrons, and dxy + dx²−y² − (dxz + dyz)/2 − dz² is −0.02, with z along the axis of Vzz. These counts move charge from anions to cations, so they compare only between sites with like neighbours, and to about 0.03 electron. A positive imbalance makes Vzz more positive, but uneven p orbitals, which aren't counted, often outweigh it.", "Vzz at other sites: Y1 +4.04, Y2 +6.74, Y3 +3.05, Mg1 +0.43, Mg2 +0.89, Mg3 −0.69, Mg4 +0.46, Mg5 −0.93, Mg6 +0.59 (with η = 0.97, so of unsure sign), Mg7 −0.78, Mg8 −0.50, Mg9 +0.13.", "At another element's site that isn't called unsure, a coarser mesh of k-points may change the gradient by up to a quarter, or by 0.04 × 10²¹ V/m² where it is small."]}, "run_times": {"this_property": ["r²SCAN single point with electric field gradients, 2 runs (52 atoms): 77 s (80 k-points) and 1.9 min (90 k-points) on 16 vCPUs (AMD EPYC).", "r²SCAN single point (52 atoms, 80 k-points): 2.2 min on 16 vCPUs (AMD EPYC).", "Together these used 86 vCPU-minutes."]}}